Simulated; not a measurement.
{"series": "Ions by the loss of Me from SiMeₙ(SH), in the gas", "what_changes": "the number of Me ligands, n", "about": "These values are gathered from the members' own records, and the series may have further members that aren't given here. A pair of members is compared in the methods that have both. The methods disagree on it if two put it in opposite orders, each by more than any stated margin, and it's otherwise too close to tell if one is within that margin. Signs are counted likewise. A percentage is null where the mean size is within the margin. Agreement between methods doesn't show that they're right.", "quantities": [{"quantity": "the threshold at 0 K of dissociative attachment, with the electron on what is lost, in eV", "methods_and_checks": ["A threshold is the least energy that an electron has to bring for the parts at rest, with no barrier or resonance calculated, and a negative one means that the step gives out energy. Single points in PySCF, in a triple-zeta basis with diffuse functions (quadruple zeta for CCSD(T)), on ωB97X-D3(BJ) structures, with a shared spin–orbit shift and, unless the value is vertical, zero-point energy. A member may never have been made. Each ion has the lowest form that any start reached. Other isomers weren't searched for, and may lie lower. Thresholds of attachment aren't checked against measurements."], "members": [{"member": "e⁻ + SiMe(SH) → Si(SH) + CH3⁻", "ωB97M-V": 3.09, "PBE0-D3(BJ)": 3.06, "r²SCAN-D4": 2.95, "B2GP-PLYP-D3(BJ)": 3.05, "CCSD(T)": 3.0}, {"member": "e⁻ + SiMe2(SH) → SiMe(SH) + CH3⁻", "ωB97M-V": 2.06, "PBE0-D3(BJ)": 2.42, "r²SCAN-D4": 2.42, "B2GP-PLYP-D3(BJ)": 2.26, "CCSD(T)": 2.12}, {"member": "e⁻ + SiMe3(SH) → SiMe2(SH) + CH3⁻", "ωB97M-V": 3.9, "PBE0-D3(BJ)": 3.79, "r²SCAN-D4": 3.67, "B2GP-PLYP-D3(BJ)": 3.82, "CCSD(T)": 3.82}], "agreement": {"margin": 0.05, "all methods": {"on_each_member's_sign": {"agree": 3, "disagree": 0}, "on_each_pair's_order": {"agree": 3, "disagree": 0}}, "PBE0-D3(BJ) against ωB97M-V": {"on_each_member's_sign": {"agree": 3, "disagree": 0}, "on_each_pair's_order": {"agree": 3, "disagree": 0}, "mean_difference": 0.0733, "mean_absolute_difference_as_percent_of_the_mean_size": 5.5, "mean_absolute_difference_in_changes_between_members_as_percent_of_their_mean_size": 25.5}, "r²SCAN-D4 against ωB97M-V": {"on_each_member's_sign": {"agree": 3, "disagree": 0}, "on_each_pair's_order": {"agree": 3, "disagree": 0}, "mean_difference": -0.00333, "mean_absolute_difference_as_percent_of_the_mean_size": 8.1, "mean_absolute_difference_in_changes_between_members_as_percent_of_their_mean_size": 32.1}, "B2GP-PLYP-D3(BJ) against ωB97M-V": {"on_each_member's_sign": {"agree": 3, "disagree": 0}, "on_each_pair's_order": {"agree": 3, "disagree": 0}, "mean_difference": 0.0267, "mean_absolute_difference_as_percent_of_the_mean_size": 3.5, "mean_absolute_difference_in_changes_between_members_as_percent_of_their_mean_size": 15.2}, "CCSD(T) against ωB97M-V": {"on_each_member's_sign": {"agree": 3, "disagree": 0}, "on_each_pair's_order": {"agree": 3, "disagree": 0}, "mean_difference": -0.0367, "mean_absolute_difference_as_percent_of_the_mean_size": 2.5, "mean_absolute_difference_in_changes_between_members_as_percent_of_their_mean_size": 8.2}}}, {"quantity": "the threshold at 0 K of dissociative ionisation, in eV", "methods_and_checks": ["A threshold is the least energy that an electron has to bring for the parts at rest, with no barrier or resonance calculated, and a negative one means that the step gives out energy. Single points in PySCF, in a triple-zeta basis with diffuse functions (quadruple zeta for CCSD(T)), on ωB97X-D3(BJ) structures, with a shared spin–orbit shift and, unless the value is vertical, zero-point energy. A member may never have been made. Each ion has the lowest form that any start reached. Other isomers weren't searched for, and may lie lower. The check that follows covers only the members that are marked as within it. On 16 measured thresholds of dissociative ionisation (of halomethanes, three hydrides and three carbonyls), ωB97M-V is off by a mean of 0.25 eV (2.1%), which passes the limit of 3% that was set beforehand, as do its trends."], "members": [{"member": "e⁻ + SiMe2(SH) → SiMe(SH)⁺ + CH3 + 2 e⁻", "ωB97M-V": 10.35, "PBE0-D3(BJ)": 10.41, "r²SCAN-D4": 10.26, "B2GP-PLYP-D3(BJ)": 10.33, "CCSD(T)": 10.46}, {"member": "e⁻ + SiMe3(SH) → SiMe2(SH)⁺ + CH3 + 2 e⁻", "ωB97M-V": 10.1, "PBE0-D3(BJ)": 10.05, "r²SCAN-D4": 9.91, "B2GP-PLYP-D3(BJ)": 10.01, "CCSD(T)": 10.18}], "agreement": {"margin": 0.05, "all methods": {"on_each_member's_sign": {"agree": 2, "disagree": 0}, "on_each_pair's_order": {"agree": 1, "disagree": 0}}, "PBE0-D3(BJ) against ωB97M-V": {"on_each_member's_sign": {"agree": 2, "disagree": 0}, "on_each_pair's_order": {"agree": 1, "disagree": 0}, "mean_difference": 0.005, "mean_absolute_difference_as_percent_of_the_mean_size": 0.5, "mean_absolute_difference_in_changes_between_members_as_percent_of_their_mean_size": 44.0}, "r²SCAN-D4 against ωB97M-V": {"on_each_member's_sign": {"agree": 2, "disagree": 0}, "on_each_pair's_order": {"agree": 1, "disagree": 0}, "mean_difference": -0.14, "mean_absolute_difference_as_percent_of_the_mean_size": 1.4, "mean_absolute_difference_in_changes_between_members_as_percent_of_their_mean_size": 40.0}, "B2GP-PLYP-D3(BJ) against ωB97M-V": {"on_each_member's_sign": {"agree": 2, "disagree": 0}, "on_each_pair's_order": {"agree": 1, "disagree": 0}, "mean_difference": -0.055, "mean_absolute_difference_as_percent_of_the_mean_size": 0.5, "mean_absolute_difference_in_changes_between_members_as_percent_of_their_mean_size": 28.0}, "CCSD(T) against ωB97M-V": {"on_each_member's_sign": {"agree": 2, "disagree": 0}, "on_each_pair's_order": {"agree": 1, "disagree": 0}, "mean_difference": 0.095, "mean_absolute_difference_as_percent_of_the_mean_size": 0.9, "mean_absolute_difference_in_changes_between_members_as_percent_of_their_mean_size": 12.0}}}, {"quantity": "the threshold at 0 K of dissociative attachment, with the electron on what remains, in eV", "methods_and_checks": ["A threshold is the least energy that an electron has to bring for the parts at rest, with no barrier or resonance calculated, and a negative one means that the step gives out energy. Single points in PySCF, in a triple-zeta basis with diffuse functions (quadruple zeta for CCSD(T)), on ωB97X-D3(BJ) structures, with a shared spin–orbit shift and, unless the value is vertical, zero-point energy. A member may never have been made. Each ion has the lowest form that any start reached. Other isomers weren't searched for, and may lie lower. Thresholds of attachment aren't checked against measurements."], "members": [{"member": "e⁻ + SiMe2(SH) → SiMe(SH)⁻ + CH3", "ωB97M-V": 1.66, "PBE0-D3(BJ)": 1.69, "r²SCAN-D4": 1.57, "B2GP-PLYP-D3(BJ)": 1.69, "CCSD(T)": 1.61}, {"member": "e⁻ + SiMe3(SH) → SiMe2(SH)⁻ + CH3", "ωB97M-V": 2.47, "PBE0-D3(BJ)": 2.46, "r²SCAN-D4": 2.33, "B2GP-PLYP-D3(BJ)": 2.46, "CCSD(T)": 2.42}], "agreement": {"margin": 0.05, "all methods": {"on_each_member's_sign": {"agree": 2, "disagree": 0}, "on_each_pair's_order": {"agree": 1, "disagree": 0}}, "PBE0-D3(BJ) against ωB97M-V": {"on_each_member's_sign": {"agree": 2, "disagree": 0}, "on_each_pair's_order": {"agree": 1, "disagree": 0}, "mean_difference": 0.01, "mean_absolute_difference_as_percent_of_the_mean_size": 1.0, "mean_absolute_difference_in_changes_between_members_as_percent_of_their_mean_size": 4.9}, "r²SCAN-D4 against ωB97M-V": {"on_each_member's_sign": {"agree": 2, "disagree": 0}, "on_each_pair's_order": {"agree": 1, "disagree": 0}, "mean_difference": -0.115, "mean_absolute_difference_as_percent_of_the_mean_size": 5.6, "mean_absolute_difference_in_changes_between_members_as_percent_of_their_mean_size": 6.2}, "B2GP-PLYP-D3(BJ) against ωB97M-V": {"on_each_member's_sign": {"agree": 2, "disagree": 0}, "on_each_pair's_order": {"agree": 1, "disagree": 0}, "mean_difference": 0.01, "mean_absolute_difference_as_percent_of_the_mean_size": 1.0, "mean_absolute_difference_in_changes_between_members_as_percent_of_their_mean_size": 4.9}, "CCSD(T) against ωB97M-V": {"on_each_member's_sign": {"agree": 2, "disagree": 0}, "on_each_pair's_order": {"agree": 1, "disagree": 0}, "mean_difference": -0.05, "mean_absolute_difference_as_percent_of_the_mean_size": 2.4, "mean_absolute_difference_in_changes_between_members_as_percent_of_their_mean_size": 0.0}}}]}